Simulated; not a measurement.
{"formula": "Ag2ScInO4", "space_group": "P-3m1", "property": "Seebeck coefficient against doping and temperature", "of": {"carriers": "electrons"}, "method": {"name": "Boltzmann equation at a constant relaxation time, on r²SCAN's bands with spin–orbit coupling", "program": "The DFT code and BoltzTraP2 26.3.1", "known_error": "In our only tests with gaps over 1 eV in r²SCAN, on three oxides and TiCoSb, whose gaps reach 2.2 eV, it fell short of all 14 measured coefficients, typically by a third. Our checks add no k-points between the lines that a note describes, so a value can occasionally be off by several times what they show, above all where many bands cross near an edge, as in a supercell."}, "notes": ["Each mass is that of one parabolic band with as many electrons and the same conductivity or Seebeck coefficient.", "The values without an axis are for grains of all orientations side by side.", "While one sign of carrier conducts, the coefficient depends on how the relaxation time changes with energy, and not on its length. The second set of values has scattering in proportion to the density of states, which in doped crystals missed measurements by more, nearly always falling short, and sometimes had the wrong sign.", "The highest power factor is sought among the dopings of 10¹⁷ to 10²¹ per cm³ that give the coefficient the carriers' own sign, and leave the Fermi level within 0.5 eV of the gap.", "Doping only moves the Fermi level in the static crystal's bands, which is crude at 10²¹ per cm³. Phonon drag and polarons are left out, and whether the crystal can be so doped or so heated isn't calculated.", "The remaining notes are on the crystal's structure and ground state.", "r²SCAN puts Cu's and Ag's filled d levels too high, so such a compound's gap is typically 0.8 to 1.5 eV too narrow, and can close."], "caution": "Some of these results are doubtful; see the notes after them.", "structure": {"cell": {"a": 3.243, "c": 12.524}, "sites": [["Ag", "2d", "1/3", "2/3", 0.246], ["Sc", "1a", 0, 0, 0], ["In", "1b", 0, 0, 0.5], ["O", "2d", "1/3", "2/3", 0.0805], ["O", "2d", "1/3", "2/3", 0.4126]], "relaxed_in": "r²SCAN", "starting_structure": "a calculated one from the Open Quantum Materials Database"}, "values": {"net_doping_per_cm3": [1e+18, 1e+19, 1e+20, 1e+21], "seebeck_coefficient_microvolt_per_K": {"300 K": [-377, -189, -57, null], "600 K": [-468, -274, -107, null], "900 K": [-517, -325, -145, null]}, "seebeck_coefficient_with_scattering_by_density_of_states_microvolt_per_K": {"300 K": [-330, -147, -29, null], "600 K": [-416, -223, -63, null], "900 K": [-466, -271, -97, null]}, "seebeck_coefficient_by_axis_microvolt_per_K": {"a": {"300 K": [-379, -191, -61, null], "600 K": [-473, -279, -115, null], "900 K": [-526, -334, -156, null]}, "c": {"300 K": [-374, -186, -50, null], "600 K": [-458, -263, -88, null], "900 K": [-499, -305, -118, null]}}, "conductivity_over_relaxation_time_1e18_per_ohm_m_s": {"300 K": [0.067, 0.66, 5.9, null], "600 K": [0.063, 0.62, 5.7, null], "900 K": [0.059, 0.58, 5.3, null]}, "conductivity_over_relaxation_time_by_axis_1e18_per_ohm_m_s": {"a": {"300 K": [0.065, 0.65, 6.0, null], "600 K": [0.063, 0.62, 5.9, null], "900 K": [0.061, 0.6, 5.7, null]}, "c": {"300 K": [0.071, 0.7, 5.8, null], "600 K": [0.064, 0.63, 5.2, null], "900 K": [0.056, 0.54, 4.5, null]}}, "undoped_seebeck_coefficient_microvolt_per_K": {"900 K": -355}, "undoped_seebeck_coefficient_with_scattering_by_density_of_states_microvolt_per_K": {"900 K": -666}, "undoped_seebeck_coefficient_by_axis_microvolt_per_K": {"a": {"900 K": -302}, "c": {"900 K": -488}}, "undoped_conductivity_over_relaxation_time_1e18_per_ohm_m_s": {"900 K": 0.0064}, "undoped_conductivity_over_relaxation_time_by_axis_1e18_per_ohm_m_s": {"a": {"900 K": 0.0069}, "c": {"900 K": 0.0055}}, "undoped_carriers_of_each_sign_per_cm3": {"900 K": 8.6e+16}, "fermi_level_above_the_conduction_band_bottom_eV": {"300 K": [-0.05, 0.02, 0.18, null], "600 K": [-0.15, -0.03, 0.16, null], "900 K": [-0.28, -0.1, 0.14, null]}, "conductivity_mass_in_electron_masses": {"300 K": [0.42, 0.42, 0.47, null], "600 K": [0.45, 0.45, 0.5, null], "900 K": [0.48, 0.48, 0.53, null]}, "seebeck_mass_in_electron_masses": {"300 K": [0.4, 0.41, 0.42, null], "600 K": [0.41, 0.41, 0.42, null], "900 K": [0.41, 0.41, 0.42, null]}, "highest_power_factor_over_relaxation_time_1e10_W_per_m_K2_s": {"300 K": 2.6, "600 K": 6.8, "900 K": 11}, "doping_at_that_power_factor_per_cm3": {"300 K": 2e+19, "600 K": 6e+19, "900 K": 9e+19}, "seebeck_coefficient_at_that_power_factor_microvolt_per_K": {"300 K": -135, "600 K": -142, "900 K": -150}, "gap_of_these_bands_eV": 1.25}, "ground_state": {"method": "r²SCAN", "program": "dft", "energy_above_hull_meV_per_atom": 3, "magnetic_order": "none"}, "notes_on_the_results": {"notes": ["The bands have a gap of 1.25 eV, against a gap of 1.26 eV without spin–orbit coupling.", "The sums count the calculated bands' states within 1.2 eV of the band edges, with BoltzTraP2's limit on the Fermi function's argument (fd._FD_XMAX) set to 60. For the second set, our script finds the mean squared velocity at each energy in bins of 0.005 meV, on up to eight randomly shifted k-meshes.", "BoltzTraP2 interpolated the bands from 681 k-points that symmetry leaves distinct, and misses further points near the edges by about 1 meV. The crystal's lattice planes lie up to 12.5 Å apart, so each k-point near a band edge was put on a line of 12 across the zone, at right angles to those planes. As a check, the sums were repeated with lines of half as many, and with a Fourier series that is smoother from one line to the next, each time with other random shifts. That changes the given tables of Seebeck coefficients and conductivities by 1% or less, with a coefficient's size taken as at least 86 μV/K and at most 500.", "The undoped values hang on the gap, and the coefficient above all on the assumption that electrons and holes have the same relaxation time. At 900 K they hold only for a perfect crystal, since a real one's defects can outnumber so few carriers. At 300 and 600 K so few carriers cross the gap that they aren't given.", "A null Seebeck coefficient at one doping is where the Fermi level would lie over 0.5 eV beyond the gap, which wasn't calculated."]}, "run_times": {"this_property": ["r²SCAN+SOC single point with band energies, 3 runs (8 atoms, 98 k-points): from 4 s (bands at 50 k-points) to 15 s (bands at 167 k-points) on 16 vCPUs, summing to 28 s.", "r²SCAN+SOC single point with band energies, 2 runs (8 atoms, 98 k-points, bands at 162 k-points): 29 s to 1.7 min each on 4 vCPUs (Intel Xeon).", "BoltzTraP2, band interpolation and Boltzmann transport, 3 runs (8 atoms, 5 bands): from 16 s (681 irreducible k-points) to 24 s (522 irreducible k-points) on 4 vCPUs (AMD EPYC), summing to 63 s.", "Together these used 20 vCPU-minutes."]}}